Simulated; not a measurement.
{"material": "ZrGe2", "space_group": "Cmcm (63)", "method": "Plane-wave PAW DFT in our DFT code, on a perfect, fully ordered crystal, which may really be disordered, or stable only at another pressure or temperature. The main method, r²SCAN, relaxed it at 0 K within its space group, and searched its primitive cell for a lower electronic or magnetic state. Its Fermi surface is in r²SCAN, PBEsol, LAK (the meta-GGA of Lebeda, Aschebrock and Kümmel), HSE06 and r²SCAN with spin–orbit coupling, all from that structure and any moments, with no further search. Spin–orbit coupling is left out unless it's named. The interpolated bands were cut into sheets at a row of energies, for a thermal mean at 295 K, and Chambers's formula was summed over the electrons' semiclassical orbits on them, without magnetic breakdown. Except in any section on phonons, the scattering isn't calculated. Every state is assumed to have either the same mean free path λ or the same relaxation time, whose size then cancels from the weak-field Hall coefficient. In PBEsol and r²SCAN with spin–orbit coupling the sheets are the program's coarser ones, since the run with the usual ones failed. The Hall tensors for assumed scattering in PBEsol and r²SCAN with spin–orbit coupling, at 295 K, and any bands' parts of them, come instead from further runs, in which our own code summed the weak-field limit of Chambers's formula over the sheets' triangles, with no orbits. Those sheets were cut at the usual accuracy, though in PBEsol and r²SCAN with spin–orbit coupling without the program's optional refinement.", "definitions": "The Hall tensor R is that of E = (R B) × J, and is negative for electrons. Its mean is a third of its trace. The Hall density is 1/|eR|, from that mean, and counts the carriers only for a single round pocket. ρλ is the resistivity times an equal path, and its mean is that of the mean conductivity. The Hall mobility is the size of the mean R over the mean resistivity, so in an anisotropic metal it mixes directions. It's left out where the anisotropy is extreme, or puts it above the mobility for every choice of axes. The ballistic conductance is per area of the named plane. x lies along a, y in the plane of a and b, and z at right angles to both.", "tests": "Our tests, as shares of a Hall tensor's largest component (or of 0.5e-10 m³/C, if that is more), for assumed scattering: in the main method, finer meshes and sheets moved about 4,000 metals' tensors at 0 K by a median 0.3%, about one in 100 by over 10%, and the worst by 56%. Our own sum over the triangles stands in for the orbits where the usual sheets failed, where ρλ differs over tenfold between directions, or where the tensors at 0 and 295 K lie very far apart. In PBEsol, VASP with BoltzTraP2 repeated 131 cells of up to 8 atoms within a median 2.5% for equal paths and 5% for equal times, though a tenth were over about 20% off, and the worst 73%. The finer settings moved the mean transverse magnetoresistance at 100 T nm by a median 0.3% of itself and up to 20%, where it's over 0.001%. HSE06's k-mesh is twice as coarse as the others', and neither it nor the phonons' meshes were tested.", "lab_check": "Our Hall coefficients missed their lab check, which was fixed beforehand for equal paths. In 15 nonmagnetic compounds at room temperature, two of them silicides and none an aluminide, the main method's differed from the measured ones by a median 59%, with one sign wrong, and 5 of 14 elements' signs were wrong too. For equal times the compounds' differed by 57%, with no sign wrong. With the phonons' own scattering they differed by 39%, with no sign wrong, in the 14 that gave a value. Most of the measurements are of films or were read off figures, and three doubtful ones were left out. Other studies of three of our worst misses, which we looked for only afterwards, differ from those used by up to tenfold and lie nearer to ours, so these figures may overstate our errors up to twofold.", "series": ["Crystals in Cmcm with 2+2 Ge and 2 X in the primitive cell: Hall coefficients"], "doubts": ["Some of these results are doubtful; see the notes after them."], "with_the_phonons'_scattering": {"method": "The linearised Boltzmann equation was solved at 295 K, at each functional's own 0 K lattice and without spin–orbit coupling, with harmonic phonons and their couplings from density-functional perturbation theory. It leaves out thermal expansion, anharmonicity, defects and all other scattering. The mean free path is ρλ over the resistivity, averaged over three axes.", "by_method": {"r²SCAN": {"Hall_coefficient_1e-10_m3_C": {"field along a": -31.2, "field along b": -2.5, "field along c": -36.5, "mean": -23.4}, "resistivity_uohm_cm": {"along a": 20.2, "along b": 73.6, "along c": 19.6, "mean": 26.3}, "mean_free_path_nm": 9.13, "Hall_mobility_cm2_V_s": 89.0, "cell_lengths_A": [3.811, 15.235, 3.773]}}, "the_resistivity's_lab_check": "This method missed its lab check. At room temperature the main method differed from the measured phonon-limited resistivities of 10 compounds by a factor of 1.6 on average (7 too low). Studies of one compound can differ by 70%. It differed from 16 less certain values, most of which include defects' resistance, by a factor of 1.9 on average (15 too low)."}, "Hall_coefficient_at_295_K_for_assumed_scattering_1e-10_m3_C": {"r²SCAN": {"equal_mean_free_paths": {"field along a": -31.0, "field along b": -6.5, "field along c": -31.3, "mean": -22.9}, "equal_relaxation_times": {"field along a": -28.3, "field along b": -2.76, "field along c": -32.8, "mean": -21.3}}, "PBEsol": {"equal_mean_free_paths": {"field along a": -28.2, "field along b": -4.14, "field along c": -28.9, "mean": -20.4}, "equal_relaxation_times": {"field along a": -27.0, "field along b": -1.92, "field along c": -30.4, "mean": -19.8}}, "LAK": {"equal_mean_free_paths": {"field along a": -29.9, "field along b": -7.61, "field along c": -31.1, "mean": -22.9}, "equal_relaxation_times": {"field along a": -25.9, "field along b": -3.04, "field along c": -30.6, "mean": -19.8}}, "HSE06": {"equal_mean_free_paths": {"field along a": -31.8, "field along b": -6.88, "field along c": -31.8, "mean": -23.5}, "equal_relaxation_times": {"field along a": -29.2, "field along b": -2.84, "field along c": -33.7, "mean": -21.9}}, "r²SCAN with spin–orbit coupling": {"equal_mean_free_paths": {"field along a": -31.5, "field along b": -6.31, "field along c": -31.0, "mean": -22.9}, "equal_relaxation_times": {"field along a": -28.6, "field along b": -2.81, "field along c": -31.9, "mean": -21.1}}}, "its_mean_for_equal_paths": {"sign": "All 5 methods with a value have it negative, though they share that assumption.", "range_across_methods_1e-10_m3_C": 3.1, "as_percent_of_their_mean_size": 14.0}, "from_that_mean": {"r²SCAN": {"sign": "as of electrons", "Hall_density_1e22_per_cm3": 0.272, "Hall_density_per_atom": 0.0497, "Hall_mobility_for_each_nm_of_path_cm2_V_s": 9.16}, "PBEsol": {"sign": "as of electrons", "Hall_density_1e22_per_cm3": 0.306, "Hall_density_per_atom": 0.0558, "Hall_mobility_for_each_nm_of_path_cm2_V_s": 8.23}, "LAK": {"sign": "as of electrons", "Hall_density_1e22_per_cm3": 0.273, "Hall_density_per_atom": 0.0498, "Hall_mobility_for_each_nm_of_path_cm2_V_s": 9.28}, "HSE06": {"sign": "as of electrons", "Hall_density_1e22_per_cm3": 0.266, "Hall_density_per_atom": 0.0485, "Hall_mobility_for_each_nm_of_path_cm2_V_s": 9.26}, "r²SCAN with spin–orbit coupling": {"sign": "as of electrons", "Hall_density_1e22_per_cm3": 0.272, "Hall_density_per_atom": 0.0497, "Hall_mobility_for_each_nm_of_path_cm2_V_s": 9.06}}, "by_band_in_r²SCAN_for_equal_paths": {"about": "The bands near the Fermi level, upwards in energy, but for those with next to no part. Two that a screw axis sticks together on a face of the zone count as one.", "bands": [{"percent_of_the_conductivity": 38.9, "part_of_the_mean_Hall_coefficient_1e-10_m3_C": 1.37}, {"percent_of_the_conductivity": 61.1, "part_of_the_mean_Hall_coefficient_1e-10_m3_C": -24.3}]}, "magnetoresistance": {"about": "The rise of the resistivity in a field, in % and to no finer than 0.001, for equal paths. It depends only on the field times the path. A mean is over fields and currents along x, y and z. These values have no lab check.", "transverse_mean": {"r²SCAN": {"100 T nm": 3.0, "1000 T nm": 74.0}, "PBEsol": {"100 T nm": 3.2, "1000 T nm": 83.0}, "LAK": {"100 T nm": 2.6, "1000 T nm": 66.0}, "HSE06": {"100 T nm": 3.0, "1000 T nm": 74.0}, "r²SCAN with spin–orbit coupling": {"100 T nm": 3.0, "1000 T nm": 73.0}}, "longitudinal_mean": {"r²SCAN": {"100 T nm": 1.7, "1000 T nm": 38.0}, "PBEsol": {"100 T nm": 1.8, "1000 T nm": 39.0}, "LAK": {"100 T nm": 1.5, "1000 T nm": 35.0}, "HSE06": {"100 T nm": 1.7, "1000 T nm": 38.0}, "r²SCAN with spin–orbit coupling": {"100 T nm": 1.6, "1000 T nm": 37.0}}, "in_r²SCAN_at_100_T_nm": {"field along x": {"current along x": 1.8, "current along y": 3.5, "current along z": 1.0}, "field along y": {"current along x": 4.6, "current along y": 2.0, "current along z": 2.4}, "field along z": {"current along x": 2.2, "current along y": 4.0, "current along z": 1.4}}}, "Fermi_surface": {"r²SCAN": {"rho_lambda_1e-16_ohm_m2": {"along a": 20.8, "along b": 56.4, "along c": 18.5, "mean": 25.0}, "mean_speed_1e5_m_s": 6.41, "ballistic_conductance_1e15_S_m2": {"(001)": 0.368, "(100)": 0.344, "(010)": 0.172, "(110)": 0.337, "(101)": 0.339, "(011)": 0.361, "(111)": 0.336}}, "PBEsol": {"rho_lambda_1e-16_ohm_m2": {"along a": 19.9, "along b": 54.7, "along c": 19.1, "mean": 24.8}, "mean_speed_1e5_m_s": 6.03, "ballistic_conductance_1e15_S_m2": {"(001)": 0.364, "(100)": 0.356, "(010)": 0.177, "(110)": 0.349, "(101)": 0.34, "(011)": 0.357, "(111)": 0.336}}, "LAK": {"rho_lambda_1e-16_ohm_m2": {"along a": 20.6, "along b": 55.3, "along c": 18.2, "mean": 24.7}, "mean_speed_1e5_m_s": 6.59, "ballistic_conductance_1e15_S_m2": {"(001)": 0.374, "(100)": 0.348, "(010)": 0.173, "(110)": 0.341, "(101)": 0.344, "(011)": 0.367, "(111)": 0.341}}, "HSE06": {"rho_lambda_1e-16_ohm_m2": {"along a": 20.9, "along b": 59.0, "along c": 18.7, "mean": 25.4}, "mean_speed_1e5_m_s": 7.15, "ballistic_conductance_1e15_S_m2": {"(001)": 0.363, "(100)": 0.341, "(010)": 0.166, "(110)": 0.334, "(101)": 0.337, "(011)": 0.356, "(111)": 0.333}}, "r²SCAN with spin–orbit coupling": {"rho_lambda_1e-16_ohm_m2": {"along a": 21.1, "along b": 57.1, "along c": 18.7, "mean": 25.3}, "mean_speed_1e5_m_s": 6.25, "ballistic_conductance_1e15_S_m2": {"(001)": 0.364, "(100)": 0.34, "(010)": 0.17, "(110)": 0.333, "(101)": 0.336, "(011)": 0.357, "(111)": 0.333}}}, "at_0_K": {"Hall_coefficient_1e-10_m3_C": {"r²SCAN": {"equal_mean_free_paths": {"field along a": -31.4, "field along b": -6.75, "field along c": -30.6, "mean": -22.9}, "equal_relaxation_times": {"field along a": -27.9, "field along b": -2.69, "field along c": -32.3, "mean": -21.0}}}, "largest_change_of_a_component_with_finer_meshes_and_sheets_in_r²SCAN": {"equal_mean_free_paths": {"1e-10_m3_C": 0.046, "percent_of_the_largest_component": 0.1}, "equal_relaxation_times": {"1e-10_m3_C": 0.035, "percent_of_the_largest_component": 0.1}}}, "copper_calculated_likewise": {"Hall_coefficient_at_295_K_1e-10_m3_C": {"with_the_phonons'_scattering": {"r²SCAN": -0.399, "PBEsol": -0.389, "RPBE": -0.477}, "equal_mean_free_paths": {"r²SCAN": -0.357, "PBEsol": -0.358, "LAK": -0.35, "HSE06": -0.375}, "equal_relaxation_times": {"r²SCAN": -0.452, "PBEsol": -0.453, "LAK": -0.444, "HSE06": -0.472}}, "transverse_magnetoresistance_at_100_T_nm_percent": {"r²SCAN": 0.027, "PBEsol": 0.027, "LAK": 0.027, "HSE06": 0.028}}, "structure_in_r²SCAN": {"conventional_cell": {"lengths_A": [3.8107, 15.2349, 3.7728], "angles_deg": [90.0, 90.0, 90.0]}, "primitive_vectors_A": [[1.9053, -7.6174, 0.0], [1.9053, 7.6174, 0.0], [0.0, 0.0, 3.7728]], "fractional_sites": [["Zr", 0.8937, 0.1063, 0.25], ["Zr", 0.1063, 0.8937, 0.75], ["Ge", 0.5574, 0.4426, 0.25], ["Ge", 0.4426, 0.5574, 0.75], ["Ge", 0.2502, 0.7498, 0.25], ["Ge", 0.7498, 0.2502, 0.75]]}, "notes_on_the_results": {"doubts": ["In r²SCAN its ρλ differs 3-fold between directions, so a polycrystal's Hall coefficient can lie far from this mean."]}, "run_times": ["r²SCAN relaxation of the crystal, with a search for lower electronic states, in our DFT code (6 atoms): 186 s on 32 vCPUs (Intel Xeon).", "r²SCAN Fermi sheets at 295 K, with their orbits in a magnetic field, in our DFT code (6 atoms): 141 s on 16 vCPUs (AMD EPYC).", "r²SCAN Fermi sheets at 0 K, with their orbits in a magnetic field, in our DFT code, 2 runs (6 atoms): 41 to 50 s each on 16 vCPUs (AMD EPYC, AMD EPYC 9755).", "PBEsol Fermi sheets at 295 K, with their orbits in a magnetic field, in our DFT code, in which at least one calculation stopped for want of memory: 85 s on 16 vCPUs (Intel Xeon).", "PBEsol Fermi sheets at 295 K, with their orbits in a magnetic field, in our DFT code (6 atoms): 36 s on 16 vCPUs (Intel Xeon).", "LAK Fermi sheets at 295 K, with their orbits in a magnetic field, in our DFT code (6 atoms): 249 s on 16 vCPUs (Intel Xeon).", "HSE06 Fermi sheets at 295 K, with their orbits in a magnetic field, in our DFT code (6 atoms): 176 s on 16 vCPUs (Intel Xeon).", "r²SCAN with spin–orbit coupling Fermi sheets at 295 K, with their orbits in a magnetic field, in our DFT code, in which at least one calculation stopped for want of memory: 206 s on 16 vCPUs (Intel Xeon).", "r²SCAN with spin–orbit coupling Fermi sheets at 295 K, with their orbits in a magnetic field, in our DFT code (6 atoms): 101 s on 16 vCPUs (Intel Xeon).", "r²SCAN phonons and their Hall coefficient, in our DFT code (6 atoms): 2,249 s on 32 vCPUs (Intel Xeon).", "PBEsol Fermi sheets at 295 K, for the sum over their triangles, in our DFT code (6 atoms): 96 s on 16 vCPUs (Intel Xeon).", "r²SCAN with spin–orbit coupling Fermi sheets at 295 K, for the sum over their triangles, in our DFT code (6 atoms): 71 s on 16 vCPUs (AMD EPYC)."]}